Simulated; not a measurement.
{"formula": "Li2In2SiS6", "space_group": "Cc", "property": "Raman spectrum", "method": {"name": "harmonic modes at Γ, from force constants, Born charges and Raman tensors by perturbation theory in r²SCAN, with Placzek's formula for a powder's areas at 532 nm and 300 K, off resonance", "program": "The DFT code, with our own scripts for the modes, their symmetries and their areas", "known_error": "In our tests on 40 insulators, half of 110 measured Raman lines were met within 1.4%, and nine in ten within 7%; the line of largest area was the one that is measured strongest in 8 of 10 crystals (whose spectra we took from memory), and no efficiency was set against a measured one."}, "notes": ["Strongest means of largest area. Widths aren't calculated, and a narrow line may stand taller.", "Only a few kinds of bond are examined in naming a mode's motion, so it may also stretch others.", "Stability away from Γ wasn't calculated.", "The remaining notes are on the crystal's structure and ground state.", "The gap in r²SCAN is typically 20 to 30% too narrow, by our tests."], "caution": "Some of these results are doubtful; see the notes after them.", "values": {"lines_allowed_by_symmetry": 63, "strongest_line_cm-1": 283, "strongest_line_percent_of_area": 7, "strongest_line_efficiency_1e-9_per_cm_per_sr": 160, "total_efficiency_1e-9_per_cm_per_sr": 2200, "lines": [{"frequency_cm-1": 50, "symmetry": "A″", "area_percent_of_strongest": null, "kinetic_energy_and_motion": "In 61%, S 34%"}, {"frequency_cm-1": 54, "symmetry": "A′", "area_percent_of_strongest": 12, "kinetic_energy_and_motion": "In 59%, S 34%"}, {"frequency_cm-1": 57, "symmetry": "A′", "area_percent_of_strongest": 21, "kinetic_energy_and_motion": "In 67%, S 29%"}, {"frequency_cm-1": 61, "symmetry": "A″", "area_percent_of_strongest": 3, "kinetic_energy_and_motion": "In 62%, S 33%"}, {"frequency_cm-1": 68, "symmetry": "A″", "area_percent_of_strongest": 12, "kinetic_energy_and_motion": "In 74%, S 24%"}, {"frequency_cm-1": 70, "symmetry": "A′", "area_percent_of_strongest": 33, "kinetic_energy_and_motion": "S 67%, In 24%"}, {"frequency_cm-1": 75, "symmetry": "A″", "area_percent_of_strongest": 8, "kinetic_energy_and_motion": "S 69%, In 21%"}, {"frequency_cm-1": 78, "symmetry": "A′", "area_percent_of_strongest": 71, "kinetic_energy_and_motion": "S 49%, In 39%"}, {"frequency_cm-1": 89, "symmetry": "A″", "area_percent_of_strongest": 18, "kinetic_energy_and_motion": "In 67%, S 28%"}, {"frequency_cm-1": 89, "symmetry": "A′", "area_percent_of_strongest": 69, "kinetic_energy_and_motion": "In 57%, S 37%"}, {"frequency_cm-1": 95, "symmetry": "A″", "area_percent_of_strongest": 4, "kinetic_energy_and_motion": "In 65%, S 32%"}, {"frequency_cm-1": 104, "symmetry": "A′", "area_percent_of_strongest": 44, "kinetic_energy_and_motion": "S 51%, In 32%"}, {"frequency_cm-1": 105, "symmetry": "A″", "area_percent_of_strongest": 21, "kinetic_energy_and_motion": "S 60%, In 21%"}, {"frequency_cm-1": 108, "symmetry": "A′", "area_percent_of_strongest": 17, "kinetic_energy_and_motion": "In 49%, S 41%"}, {"frequency_cm-1": 110, "symmetry": "A″", "area_percent_of_strongest": 9, "kinetic_energy_and_motion": "S 67%, In 20%"}, {"frequency_cm-1": 128, "symmetry": "A″", "area_percent_of_strongest": 1, "kinetic_energy_and_motion": "S 78%"}, {"frequency_cm-1": 138, "symmetry": "A′", "area_percent_of_strongest": 32, "kinetic_energy_and_motion": "S 59%, In 21%, Li 16%"}, {"frequency_cm-1": 144, "symmetry": "A′", "area_percent_of_strongest": 15, "kinetic_energy_and_motion": "S 76%, Li 16%"}, {"frequency_cm-1": 145, "symmetry": "A″", "area_percent_of_strongest": 5, "kinetic_energy_and_motion": "S 73%"}, {"frequency_cm-1": 149, "symmetry": "A′", "area_percent_of_strongest": 35, "kinetic_energy_and_motion": "S 78%"}, {"frequency_cm-1": 157, "symmetry": "A′", "area_percent_of_strongest": 9, "kinetic_energy_and_motion": "S 76%"}, {"frequency_cm-1": 158, "symmetry": "A″", "area_percent_of_strongest": 18, "kinetic_energy_and_motion": "S 65%"}, {"frequency_cm-1": 170, "symmetry": "A″", "area_percent_of_strongest": 11, "kinetic_energy_and_motion": "S 87%"}, {"frequency_cm-1": 193, "symmetry": "A″", "area_percent_of_strongest": 13, "kinetic_energy_and_motion": "Li 50%, S 36%"}, {"frequency_cm-1": 194, "symmetry": "A′", "area_percent_of_strongest": 13, "kinetic_energy_and_motion": "S 53%, Li 38%"}, {"frequency_cm-1": 206, "symmetry": "A′", "area_percent_of_strongest": 82, "kinetic_energy_and_motion": "S 53%, Li 20%, Si 16%"}, {"frequency_cm-1": 212, "symmetry": "A″", "area_percent_of_strongest": 11, "kinetic_energy_and_motion": "S 53%, In 18%, Si 18%"}, {"frequency_cm-1": 232, "symmetry": "A′", "area_percent_of_strongest": 14, "kinetic_energy_and_motion": "Li 45%, S 40%"}, {"frequency_cm-1": 232, "symmetry": "A″", "area_percent_of_strongest": 9, "kinetic_energy_and_motion": "Li 48%, S 40%"}, {"frequency_cm-1": 250, "symmetry": "A′", "area_percent_of_strongest": 10, "kinetic_energy_and_motion": "Li 56%, S 35%"}, {"frequency_cm-1": 256, "symmetry": "A″", "area_percent_of_strongest": 1, "kinetic_energy_and_motion": "Li 48%, S 45%"}, {"frequency_cm-1": 262, "symmetry": "A″", "area_percent_of_strongest": 13, "kinetic_energy_and_motion": "S 68%, Li 18%; stretches In–S"}, {"frequency_cm-1": 266, "symmetry": "A′", "area_percent_of_strongest": 51, "kinetic_energy_and_motion": "S 78%; stretches In–S"}, {"frequency_cm-1": 276, "symmetry": "A″", "area_percent_of_strongest": 2, "kinetic_energy_and_motion": "S 68%, Li 25%; stretches In–S"}, {"frequency_cm-1": 283, "symmetry": "A′", "area_percent_of_strongest": 100, "kinetic_energy_and_motion": "S 75%, Li 15%; stretches In–S"}, {"frequency_cm-1": 283, "symmetry": "A″", "area_percent_of_strongest": 28, "kinetic_energy_and_motion": "S 76%, Li 19%; stretches In–S"}, {"frequency_cm-1": 286, "symmetry": "A′", "area_percent_of_strongest": 6, "kinetic_energy_and_motion": "S 71%, In 16%; stretches In–S"}, {"frequency_cm-1": 291, "symmetry": "A′", "area_percent_of_strongest": 20, "kinetic_energy_and_motion": "S 69%, Li 22%; stretches In–S"}, {"frequency_cm-1": 292, "symmetry": "A″", "area_percent_of_strongest": 9, "kinetic_energy_and_motion": "S 75%; stretches In–S"}, {"frequency_cm-1": 296, "symmetry": "A″", "area_percent_of_strongest": 12, "kinetic_energy_and_motion": "S 78%; stretches In–S"}, {"frequency_cm-1": 296, "symmetry": "A′", "area_percent_of_strongest": 74, "kinetic_energy_and_motion": "S 83%; stretches In–S"}, {"frequency_cm-1": 298, "symmetry": "A′", "area_percent_of_strongest": 33, "kinetic_energy_and_motion": "Li 59%, S 33%"}, {"frequency_cm-1": 300, "symmetry": "A′", "area_percent_of_strongest": 16, "kinetic_energy_and_motion": "S 51%, Li 40%; stretches In–S"}, {"frequency_cm-1": 302, "symmetry": "A″", "area_percent_of_strongest": 10, "kinetic_energy_and_motion": "Li 65%, S 30%"}, {"frequency_cm-1": 305, "symmetry": "A′", "area_percent_of_strongest": 26, "kinetic_energy_and_motion": "Li 57%, S 38%"}, {"frequency_cm-1": 310, "symmetry": "A″", "area_percent_of_strongest": 14, "kinetic_energy_and_motion": "S 56%, Li 33%; stretches In–S"}, {"frequency_cm-1": 313, "symmetry": "A″", "area_percent_of_strongest": 23, "kinetic_energy_and_motion": "Li 72%, S 25%"}, {"frequency_cm-1": 317, "symmetry": "A′", "area_percent_of_strongest": 68, "kinetic_energy_and_motion": "S 61%, Li 30%; stretches In–S"}, {"frequency_cm-1": 318, "symmetry": "A″", "area_percent_of_strongest": 5, "kinetic_energy_and_motion": "S 82%; bends SiS₄ groups"}, {"frequency_cm-1": 325, "symmetry": "A″", "area_percent_of_strongest": 8, "kinetic_energy_and_motion": "S 74%; stretches In–S"}, {"frequency_cm-1": 327, "symmetry": "A′", "area_percent_of_strongest": 58, "kinetic_energy_and_motion": "S 56%, Li 37%; stretches In–S"}, {"frequency_cm-1": 329, "symmetry": "A′", "area_percent_of_strongest": 31, "kinetic_energy_and_motion": "S 54%, Li 41%"}, {"frequency_cm-1": 331, "symmetry": "A′", "area_percent_of_strongest": 41, "kinetic_energy_and_motion": "S 65%, Li 25%; bends SiS₄ groups"}, {"frequency_cm-1": 340, "symmetry": "A″", "area_percent_of_strongest": 2, "kinetic_energy_and_motion": "S 63%, Li 27%; stretches In–S"}, {"frequency_cm-1": 349, "symmetry": "A″", "area_percent_of_strongest": 4, "kinetic_energy_and_motion": "Li 61%, S 36%"}, {"frequency_cm-1": 410, "symmetry": "A″", "area_percent_of_strongest": 15, "kinetic_energy_and_motion": "S 98%; stretches Si–S symmetrically"}, {"frequency_cm-1": 419, "symmetry": "A′", "area_percent_of_strongest": 64, "kinetic_energy_and_motion": "S 99%; stretches Si–S symmetrically"}, {"frequency_cm-1": 524, "symmetry": "A″", "area_percent_of_strongest": 3, "kinetic_energy_and_motion": "Si 64%, S 35%; stretches Si–S antisymmetrically"}, {"frequency_cm-1": 524, "symmetry": "A′", "area_percent_of_strongest": 2, "kinetic_energy_and_motion": "Si 64%, S 35%; stretches Si–S antisymmetrically"}, {"frequency_cm-1": 535, "symmetry": "A′", "area_percent_of_strongest": 3, "kinetic_energy_and_motion": "Si 64%, S 35%; stretches Si–S antisymmetrically"}, {"frequency_cm-1": 559, "symmetry": "A″", "area_percent_of_strongest": 2, "kinetic_energy_and_motion": "Si 63%, S 36%; stretches Si–S antisymmetrically"}, {"frequency_cm-1": 566, "symmetry": "A′", "area_percent_of_strongest": 2, "kinetic_energy_and_motion": "Si 65%, S 35%; stretches Si–S antisymmetrically"}, {"frequency_cm-1": 566, "symmetry": "A″", "area_percent_of_strongest": 6, "kinetic_energy_and_motion": "Si 62%, S 37%; stretches Si–S antisymmetrically"}], "optical_modes_by_where_symmetry_allows_them": {"Raman and infrared": "31A′ + 32A″"}, "mean_electronic_permittivity": 4.68}, "structure": {"cell": {"a": 12.17, "b": 7.077, "c": 12.15, "beta": 110.04}, "sites": [["Li", "4a", 0, 0.101, 0], ["Li", "4a", 0.2082, 0.2937, 0.6599], ["In", "4a", 0.0218, 0.4022, 0.3093], ["In", "4a", 0.344, 0.0694, 0.0046], ["Si", "4a", 0.2741, 0.2322, 0.2483], ["S", "4a", 0.0159, 0.2545, 0.4916], ["S", "4a", 0.2007, 0.2563, 0.0638], ["S", "4a", 0.2065, 0.0142, 0.7998], ["S", "4a", 0.2259, 0.4768, 0.3226], ["S", "4a", 0.3953, 0.2293, 0.6189], ["S", "4a", 0.4587, 0.2428, 0.3046]], "relaxed_in": "r²SCAN", "starting_structure": "a measured one from the Crystallography Open Database"}, "ground_state": {"method": "r²SCAN", "program": "dft", "energy_above_hull_meV_per_atom": 0, "magnetic_order": "none"}, "notes_on_the_results": {"notes": ["Its lines under 50 cm⁻¹ aren't counted among the strongest, in the shares or in the efficiencies. They lie close to the laser's own line, and their areas go nearly as the inverse square of an unsure frequency. As calculated, and in percent of the strongest line above 50 cm⁻¹, the area is 2 at 50 cm⁻¹.", "The line at 206 cm⁻¹ is 82% as strong as the strongest, so a small error could make them change places.", "A spectrum might not resolve the strongest and the line at 282.7 cm⁻¹. As one line, they would have an efficiency of 205 × 10⁻⁹ per cm and steradian, but only vibrations that symmetry makes equal count as one line here.", "In the vibration at 283 cm⁻¹, with the largest move of an atom taken as 0.1 Å, the first-order changes of length include −0.03 to +0.11 Å for In–S (2.47 to 2.52 Å long, and changing most at 2.49) and −0.11 to +0.07 Å for Li–S (2.51 to 2.61 Å long, and changing most at 2.53).", "For the three strongest lines above 50 cm⁻¹, the sites with at least 15% of the kinetic energy are: S5 (54%) in the A′ line at 283 cm⁻¹; S4 (23%), Li2 (17%) and Si (16%) in the A′ line at 206 cm⁻¹; S5 (64%) in the A′ line at 296 cm⁻¹. An element's sites are numbered in the structure's order.", "With a least direct gap of only 2.65 eV in r²SCAN, the Raman strengths are rough, and in our test a gap of 1.2 eV gave ZnO the wrong strongest line. They grow fast as a gap narrows, so any error in the gap shows in them, and a laser of 2.33 eV that is near the real gap, or above it, gives other strengths, by resonance.", "Polar modes are given at their transverse frequencies, with only the Raman area that is scattered within about 15 cm⁻¹ of those. Their longitudinal and oblique waves scatter at other frequencies, up to 575 cm⁻¹, and are left out of the lines, the total and the shares."]}, "run_times": {"this_property": ["r²SCAN DFPT Γ-point phonons, permittivity and Born charges with their ground state (22 atoms, 32 k-points, further k-points of its own for the field's response): 8 s on one H100 GPU.", "r²SCAN DFPT Raman tensors and χ⁽²⁾ with their ground state (22 atoms, 32 k-points, further k-points of its own for the field's response): 4.1 min on 16 vCPUs (AMD EPYC).", "Together these used 66 vCPU-minutes and 8 s of an H100."]}}